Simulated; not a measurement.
{"subject": "GaAs with S on 3.7% of the As sites (8.1×10²⁰ cm⁻³)", "series": ["Dopants on 3.7% of the As sites of GaAs (8.1×10²⁰ cm⁻³)", "S on As in GaAs"], "host": {"name": "GaAs", "space_group": "F-43m", "conventional_vectors_ang": {"a": [5.668, 0.0, 0.0], "b": [0.0, 5.668, 0.0], "c": [0.0, 0.0, 5.668]}, "about": "Its lattice was relaxed beforehand in our DFT code, with r²SCAN.", "conduction_edge_at": "Γ", "valence_edge_at": "Γ"}, "cell": {"about": "One neutral dopant in a periodic cell with the undoped lattice, so the dopants form an ordered array, all of them substitutional, with no pairs, clusters or compensating defects. It doesn't show whether so much can be dissolved, or how much of it would be active in a real sample. In particular, one neutral dopant can't form a negative DX centre by taking another's electron.", "formula": "Ga27As26S", "nearest_dopants_apart_ang": 12.0, "vectors_ang": [[0.0, 8.502, 8.502], [8.502, 0.0, 8.502], [8.502, 8.502, 0.0]]}, "structure": {"method": "r²SCAN in VASP 6.6.1 (our patched build), on a k-mesh of 3×3×3, through Γ, with our own optimiser. PBEsol first relaxed 6 starts with no symmetry in a cell of 64 atoms: the dopant on its site, with its neighbours moved out or in, with a bond broken in either of two ways, and shaken. r²SCAN then relaxed the lowest few there, each with the symmetry that it nearly had, and the best once more with no symmetry and a bond stretched. The lowest, and up to three others that might be lower at this concentration, were then relaxed in this cell. A form with less symmetry is taken only if it's lower by about 0.03 eV. In r²SCAN, a dopant whose valence differs from the replaced atom's began with a moment, and unless one is given lost it, or was lower without it. A hybrid's own relaxation, which wasn't run, might trap a carrier that this leaves free.", "site": "As site, beside 4 Ga", "point_group": "-43m", "keeps_the_site's_symmetry": true, "dopant's_move_ang": 0.0, "bonds_ang": ["Ga 2.479", "Ga 2.479", "Ga 2.479", "Ga 2.479"], "the_replaced_atom's_bonds_ang": ["Ga 2.454", "Ga 2.454", "Ga 2.454", "Ga 2.454"], "atoms_near_the_dopant_ang": ["S 0.000 0.000 0.000", "Ga 1.431 1.431 -1.431", "Ga -1.431 -1.431 -1.431", "Ga 1.431 -1.431 1.431", "Ga -1.431 1.431 1.431", "As 2.830 2.830 0.013", "As -2.830 -2.830 0.013", "As 2.830 0.013 2.830", "As -0.013 -2.830 2.830", "As -2.830 0.013 -2.830", "As -0.013 2.830 -2.830", "As 0.013 2.830 2.830", "As -2.830 -0.013 2.830", "As -2.830 2.830 -0.013", "As 0.013 -2.830 -2.830", "As 2.830 -0.013 -2.830", "As 2.830 -2.830 -0.013"]}, "lattice_strain": {"method": "r²SCAN in VASP 6.6.1 (our patched build): the doped cell's stress, less the undoped cell's and corrected for the plane waves' cutoff and the forces left on its atoms, over the host's stiffness. This is the strain that would free the cell, to first order, averaged over the dopant's orientations. It includes the free carriers' own effect. The bands below are at the undoped lattice, and the gap's further change is the undoped host's under this strain, in r²SCAN.", "known_error": "Against measured lattices, for 17 dopants in Si, Ge, diamond, GaAs, GaSb and two oxides, the median error in the strain over the dopants' density was 0.25 Å³, or 9%, with every sign right, which passed our check. In those oxides, Nb's in SrTiO₃ was 1% too large, and Sn's in In₂O₃ 37% too small. It has no layered host. ", "mean_linear_strain_percent": 0.116, "linear_strain_over_the_dopants'_density_ang3": 1.43, "gap's_further_change_eV": -0.028}, "bands": {"method": "Each method is a self-consistent run in VASP 6.6.1 (our patched build) on the structure above, with a Gaussian smearing of 0.08 eV and no spin–orbit coupling. Our own script unfolds its orbitals by projecting them on the host's Bloch states. A doped cell's band edge is where most of the weight of the host's edge state has gone, so the dopant's own states may lie in the gap beyond it. Where the dopant splits degenerate states, an edge or valley is the mean of those that fold onto one k-point of the cell. Changes are from the same cell with no dopant, and an edge's own shift is against the mean potential at the cores of the host's atoms beyond the dopant's neighbours. A share on an atom is that of the weight within all the atoms' spheres. Carriers count as free where over half of their orbital (or 35%, if that gives a whole number of them) lies on the host's few states nearest the edge, or nearly all on its nearest dozen, and the edge itself holds some. Two filled orbitals that share one such state evenly count as one. The plane waves reach 430 eV, with the PAW files As_GW, Ga_d_GW and S_GW. The undoped host's Fermi surface for that many carriers comes from fine k-meshes of its primitive cell, in the same method, at 0 K, and gives the rigid bands' values. The unfolded band's shift and slope at 4 pairs of k-points then give the values with the dopant, and those with the same carriers in a uniform background in its place. Those points lie away from the array's Bragg planes, on HSE06's surface for the nearest of 0.5, 1, 2 or 3 carriers in the cell. An ordered array also slows an orbital just by mixing in the host's states that it folds nearby, as a random alloy wouldn't. So the slope is divided by that which the same mixture of up to 14 of the nearest would have in the rigid bands. The Fermi level and the edges keep the array's repulsion between those states, except among nearly level ones, whose mean is taken. The optical mass is ne²/ε₀ωp², with ωp unscreened, so a measured plasma edge lies lower by about √ε∞. It has no enhancement by phonons. None of these functionals has the carriers' dynamical screening, which narrows a real doped crystal's gap, and only the hybrid has part of their exchange. The absorption edge is the lowest vertical transition that the carriers don't block, whether or not it's allowed, with no excitons or band tails. The band that holds no carriers is taken to shift as its edge does.", "known_error": "The masses missed our check against measured plasma energies: for 10 pairs of host and dopant, HSE06's median error was 32%, and the meta-GGAs' 19 to 34%. In HSE06, Mo in In₂O₃ got no mass, and counts as a miss. P in Ge was within 1%, Sn in In₂O₃ about 10% too light, C in GaAs 45% too heavy, and Nb in SrTiO₃ 65% too light. Two labs' masses for Al in ZnO themselves differ by a factor of 1.8. The rise of the absorption edge, or of the Fermi level over the valence edge, missed our check: for 10 donors in oxides and GaN, HSE06's was always above the measured one, by a median of 0.24 eV, or 82%, and the meta-GGAs' by 0.23 to 0.29 eV. It had the right order in 39 of the 41 pairs of one lab's samples that differ by over 0.05 eV. The gap's narrowing by carriers missed our check: for Si in β-Ga₂O₃ and Zn in GaAs, HSE06 gave only about 12% of that inferred from measurements, and the meta-GGAs about 5%. In our tests on F in ZnO and Al in Si, a cutoff of 620 eV with finer grids moved the meta-GGAs' change of gap, Fermi level and mass by at most 1%. For Al in 54 atoms of Si, a finer k-mesh moved HSE06's by 3%, 1% and under 1%. The array's shape matters. For 147 dopants in two shapes of cell, scaled to one concentration, r²SCAN's change of gap differed by a median of 0.012 eV (28% of it), and for one in ten by over 0.04 eV, or more than its own size. Between two shapes of cell, for 120 donors and acceptors in r²SCAN, the dopant's effect on the Fermi level differed by a median of 0.006 eV (2% of its depth), and for one in ten by over 0.04 eV (9%). Its effect on the mass differed by under 4% of the mass for nine in ten. ", "HSE06, a screened hybrid": {"k_mesh": "2×2×2, through Γ", "spin": "It was run without spin.", "outcome": "Each dopant gives 1 free electron to the host's conduction band, or 8.1×10²⁰ cm⁻³.", "undoped_gap_eV": 1.318, "gap_change_eV": -0.216, "conduction_edge": {"shift_eV": -0.304, "weight_kept_percent": 73, "on_the_dopant_percent": 6.2, "split_between": [{"shift_eV": -0.304, "weight_percent": 73}, {"shift_eV": 0.27, "weight_percent": 26}]}, "valence_edge": {"shift_eV": -0.087, "weight_kept_percent": 97, "on_the_dopant_percent": 1.1}, "next_valleys": [{"band": "conduction", "at": "L", "from_the_edge_when_undoped_eV": 0.405, "change_eV": 0.142}], "free_electrons": {"with_the_dopant": {"fermi_level_above_the_conduction_edge_eV": 0.951, "fermi_level_above_the_valence_edge_eV": 2.052, "absorption_edge's_rise_eV": 0.774, "optical_mass_in_electron_masses": 0.229, "unscreened_plasma_energy_eV": 2.21}, "undoped_in_a_uniform_background": {"gap_change_eV": -0.04, "fermi_level_above_the_conduction_edge_eV": 0.777, "absorption_edge's_rise_eV": 0.777, "optical_mass_in_electron_masses": 0.201, "unscreened_plasma_energy_eV": 2.36}, "undoped_with_rigid_bands": {"fermi_level_above_the_conduction_edge_eV": 0.765, "absorption_edge's_rise_eV": 0.805, "optical_mass_in_electron_masses": 0.203, "unscreened_plasma_energy_eV": 2.35, "states_at_the_fermi_level_per_eV_cm3": 5.6e+21}}, "band_at_the_fermi_surface": {"slope_over_the_undoped_band's": 0.89, "at_each_pair_of_k_points": [0.96, 0.86, 0.86, 0.91], "with_only_the_seven_nearest_put_down_to_the_array": 0.88, "with_the_array's_own_slowing": 0.83, "weight_kept_percent": 80, "on_the_dopant_percent": 7.0, "mostly_in_its_shell": "s", "on_the_replaced_atom_when_undoped_percent": 1.4}, "notes": ["The dopant's effect on the Fermi level's depth is uncertain, as another method's note shows."]}, "r²SCAN, a meta-GGA": {"k_mesh": "6×6×6, through Γ", "spin": "It was run without spin.", "outcome": "Each dopant gives 1 free electron to the host's conduction band, or 8.1×10²⁰ cm⁻³.", "gap_change_eV": -0.136, "conduction_edge": {"shift_eV": -0.217, "weight_kept_percent": 79, "on_the_dopant_percent": 5.2, "split_between": [{"shift_eV": -0.217, "weight_percent": 79}, {"shift_eV": 0.311, "weight_percent": 20}]}, "valence_edge": {"shift_eV": -0.081, "weight_kept_percent": 97, "on_the_dopant_percent": 1.3}, "next_valleys": [{"band": "conduction", "at": "L", "from_the_edge_when_undoped_eV": 0.41, "change_eV": 0.102}], "free_electrons": {"with_the_dopant": {"fermi_level_above_the_conduction_edge_eV": 0.911, "fermi_level_above_the_valence_edge_eV": 1.7, "absorption_edge's_rise_eV": 0.814, "optical_mass_in_electron_masses": 0.226, "unscreened_plasma_energy_eV": 2.23}, "undoped_in_a_uniform_background": {"gap_change_eV": -0.005, "fermi_level_above_the_conduction_edge_eV": 0.776, "absorption_edge's_rise_eV": 0.81, "optical_mass_in_electron_masses": 0.203, "unscreened_plasma_energy_eV": 2.35}, "undoped_with_rigid_bands": {"fermi_level_above_the_conduction_edge_eV": 0.783, "absorption_edge's_rise_eV": 0.822, "optical_mass_in_electron_masses": 0.203, "unscreened_plasma_energy_eV": 2.35, "states_at_the_fermi_level_per_eV_cm3": 3.8e+21}, "rigid_bands'_change_with_spin_orbit_coupling": {"fermi_level's_depth_eV": -0.001, "optical_mass_percent": 0}}, "band_at_the_fermi_surface": {"slope_over_the_undoped_band's": 0.9, "at_each_pair_of_k_points": [0.97, 0.89, 0.89, 0.91], "with_only_the_seven_nearest_put_down_to_the_array": 0.89, "with_the_array's_own_slowing": 0.86, "weight_kept_percent": 83, "on_the_dopant_percent": 6.3, "mostly_in_its_shell": "s", "on_the_replaced_atom_when_undoped_percent": 1.4}, "notes": ["The dopant's effect on the Fermi level's depth is uncertain. Against the uniform background it's +0.13 eV by the sampled k-points, but +0.06 eV by the two cells' own k-meshes, of a depth of 0.91 eV."]}, "TASK, a meta-GGA made for band gaps": {"k_mesh": "6×6×6, through Γ", "spin": "It was run without spin.", "outcome": "Each dopant gives 1 free electron to the host's conduction band, or 8.1×10²⁰ cm⁻³.", "gap_change_eV": -0.154, "conduction_edge": {"shift_eV": -0.238, "weight_kept_percent": 74, "on_the_dopant_percent": 5.7, "split_between": [{"shift_eV": -0.238, "weight_percent": 74}, {"shift_eV": 0.251, "weight_percent": 25}]}, "valence_edge": {"shift_eV": -0.083, "weight_kept_percent": 97, "on_the_dopant_percent": 1.2}, "next_valleys": [{"band": "conduction", "at": "L", "from_the_edge_when_undoped_eV": 0.337, "change_eV": 0.112}], "free_electrons": {"with_the_dopant": {"fermi_level_above_the_conduction_edge_eV": 0.825, "fermi_level_above_the_valence_edge_eV": 2.214, "absorption_edge's_rise_eV": 0.717, "optical_mass_in_electron_masses": 0.238, "unscreened_plasma_energy_eV": 2.17}, "undoped_in_a_uniform_background": {"gap_change_eV": -0.015, "fermi_level_above_the_conduction_edge_eV": 0.686, "absorption_edge's_rise_eV": 0.717, "optical_mass_in_electron_masses": 0.212, "unscreened_plasma_energy_eV": 2.3}, "undoped_with_rigid_bands": {"fermi_level_above_the_conduction_edge_eV": 0.693, "absorption_edge's_rise_eV": 0.739, "optical_mass_in_electron_masses": 0.213, "unscreened_plasma_energy_eV": 2.3, "states_at_the_fermi_level_per_eV_cm3": 3.7e+21}}, "band_at_the_fermi_surface": {"slope_over_the_undoped_band's": 0.9, "at_each_pair_of_k_points": [0.97, 0.89, 0.89, 0.89], "with_only_the_seven_nearest_put_down_to_the_array": 0.89, "with_the_array's_own_slowing": 0.85, "weight_kept_percent": 89, "on_the_dopant_percent": 5.6, "mostly_in_its_shell": "s", "on_the_replaced_atom_when_undoped_percent": 1.4}, "notes": ["The dopant's effect on the Fermi level's depth is uncertain. Against the uniform background it's +0.14 eV by the sampled k-points, but +0.06 eV by the two cells' own k-meshes, of a depth of 0.83 eV."]}, "LAK, a meta-GGA made for gaps and bonding": {"k_mesh": "6×6×6, through Γ", "spin": "It was run without spin.", "outcome": "Each dopant gives 1 free electron to the host's conduction band, or 8.1×10²⁰ cm⁻³.", "gap_change_eV": -0.193, "conduction_edge": {"shift_eV": -0.273, "weight_kept_percent": 66, "on_the_dopant_percent": 6.6, "split_between": [{"shift_eV": -0.273, "weight_percent": 66}, {"shift_eV": 0.201, "weight_percent": 33}]}, "valence_edge": {"shift_eV": -0.08, "weight_kept_percent": 97, "on_the_dopant_percent": 1.2}, "next_valleys": [{"band": "conduction", "at": "L", "from_the_edge_when_undoped_eV": 0.272, "change_eV": 0.15}], "free_electrons": {"with_the_dopant": {"fermi_level_above_the_conduction_edge_eV": 0.805, "fermi_level_above_the_valence_edge_eV": 2.025, "absorption_edge's_rise_eV": 0.647, "optical_mass_in_electron_masses": 0.247, "unscreened_plasma_energy_eV": 2.13}, "undoped_in_a_uniform_background": {"gap_change_eV": -0.008, "fermi_level_above_the_conduction_edge_eV": 0.617, "absorption_edge's_rise_eV": 0.644, "optical_mass_in_electron_masses": 0.216, "unscreened_plasma_energy_eV": 2.28}, "undoped_with_rigid_bands": {"fermi_level_above_the_conduction_edge_eV": 0.62, "absorption_edge's_rise_eV": 0.655, "optical_mass_in_electron_masses": 0.216, "unscreened_plasma_energy_eV": 2.28, "states_at_the_fermi_level_per_eV_cm3": 5.5e+21}}, "band_at_the_fermi_surface": {"slope_over_the_undoped_band's": 0.88, "at_each_pair_of_k_points": [0.97, 0.85, 0.85, 0.9], "with_only_the_seven_nearest_put_down_to_the_array": 0.87, "with_the_array's_own_slowing": 0.83, "weight_kept_percent": 84, "on_the_dopant_percent": 6.0, "mostly_in_its_shell": "s", "on_the_replaced_atom_when_undoped_percent": 1.4}, "notes": ["The dopant's effect on the Fermi level's depth is uncertain. Against the uniform background it's +0.19 eV by the sampled k-points, but +0.11 eV by the two cells' own k-meshes, of a depth of 0.81 eV."]}, "agreement": "The methods agree on the number of free carriers. At the undoped lattice the gap narrows in HSE06, r²SCAN, TASK and LAK. Against the rigid bands', the optical mass rises in HSE06, r²SCAN, TASK and LAK."}, "run_times": ["PBEsol relaxation of a doped cell in VASP, 6 runs (64 atoms): 220 to 446 s each on 8 vCPUs (AMD EPYC, Intel Xeon).", "r²SCAN relaxation of a doped cell in VASP, 3 runs (64 atoms): 1,151 to 4,620 s each on 32 vCPUs (AMD EPYC).", "r²SCAN relaxation of a doped cell in VASP (54 atoms): 1,082 s on 16 vCPUs (AMD EPYC).", "r²SCAN bands of the doped cell in VASP (54 atoms): 2,165 s on 32 vCPUs (AMD EPYC).", "r²SCAN stress of the doped cell in VASP (54 atoms): 2,197 s on 32 vCPUs (AMD EPYC).", "r²SCAN stress of the undoped cell in VASP (54 atoms): 2,200 s on 32 vCPUs (AMD EPYC).", "r²SCAN bands of the undoped cell in VASP (54 atoms): 1,350 s on 32 vCPUs (Intel Xeon).", "r²SCAN bands of the undoped cell with carriers in a uniform background in VASP (54 atoms): 1,572 s on 32 vCPUs (AMD EPYC).", "TASK bands of the doped cell in VASP (54 atoms): 1,371 s on 32 vCPUs (AMD EPYC).", "TASK bands of the undoped cell in VASP (54 atoms): 1,395 s on 32 vCPUs (AMD EPYC).", "TASK bands of the undoped cell with carriers in a uniform background in VASP (54 atoms): 851 s on 32 vCPUs (AMD EPYC).", "LAK bands of the doped cell in VASP (54 atoms): 1,676 s on 32 vCPUs (AMD EPYC).", "LAK bands of the undoped cell in VASP (54 atoms): 799 s on 32 vCPUs (Intel Xeon).", "LAK bands of the undoped cell with carriers in a uniform background in VASP (54 atoms): 1,354 s on 32 vCPUs (AMD EPYC).", "HSE06 bands of the doped cell in VASP (54 atoms): 4,847 s on 32 vCPUs (AMD EPYC).", "HSE06 bands of the undoped cell in VASP (54 atoms): 4,885 s on 32 vCPUs (AMD EPYC).", "HSE06 bands of the undoped cell with carriers in a uniform background in VASP (54 atoms): 6,140 s on 32 vCPUs (AMD EPYC)."]}